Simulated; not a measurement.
{"formula": "YNiRuSi2", "space_group": "I-4m2", "property": "relaxed structure and formation energy", "method": {"name": "r²SCAN", "program": "dft", "known_error": "On alloys and other crystals with few anions or none in our tests, it missed measured formation enthalpies by 0.05 eV per atom and volumes by 1.5% on average. Its competing phases and elements may have used any of our builds. Put on one zero, their energies agreed within 0.13 meV per atom in nine of ten, but about one magnetic run in fifty ended in another state."}, "notes": ["A learned potential took the relaxation's first steps, and DFT finished it. No distortion of lower symmetry was looked for, except any that an order of spins or orbitals brings, so the crystal may be unstable against one.", "The hull is built from a list of measured and predicted phases of these elements, in the same method. Most of those were relaxed by a learned potential and then loosely by DFT, which in a few left the potential's cell as it was.", "In our tests the cohesive energies of 22 transition metals missed by 0.4 eV per atom on average, and a compound carries its elements' errors in proportion.", "The states at the Fermi level are averaged over about 0.1 eV.", "Our list of phases has no other structure of this formula, so none was compared."], "values": {"formation_energy_eV_per_atom": -0.908, "energy_above_hull_meV_per_atom": 15, "cohesive_energy_eV_per_atom": 5.79, "band_gap_eV": 0.0, "states_at_fermi_level_per_eV_per_atom": 0.47, "unenhanced_sommerfeld_coefficient_mJ_per_K2_per_mol_of_atoms": 1.1, "density_g_per_cm3": 6.5, "volume_Å3_per_atom": 15.57, "magnetic_order": "none", "dimensions_of_bonding": 3, "is_polar": false, "nearest_neighbours_Å": {"Ni–Si": 2.34, "Ru–Si": 2.34, "Y–Si": 3.06}, "neighbours": {"Y": "8 Si at 3.06 Å, 4 Ni at 3.18 Å and 4 Ru at 3.18 Å", "Ni": "4 Si at 2.34 Å, 4 Ru at 2.79 Å and 4 Y at 3.18 Å", "Ru": "4 Si at 2.34 Å, 4 Ni at 2.79 Å and 4 Y at 3.18 Å", "Si": "2 Ni at 2.34 Å, 2 Ru at 2.34 Å, 1 Si at 2.48 Å and 4 Y at 3.06 Å"}, "shortest_distances_of_other_pairs_Å": {"Y–Y": 3.95, "Ni–Ni": 3.95, "Ru–Ru": 3.95}, "lowest_mixture_of_other_formulas": [{"formula": "Y2Ni3RuSi4", "space_group": "P-4m2", "share_of_atoms": 0.667, "formation_energy_eV_per_atom": -0.899, "structure_is_from": "Alexandria"}, {"formula": "YRu2Si2", "space_group": "I4/mmm", "share_of_atoms": 0.333, "formation_energy_eV_per_atom": -0.97, "structure_is_from": "the Materials Project"}], "energy_above_that_mixture_meV_per_atom": 15}, "structure": {"cell": {"a": 3.951, "c": 9.973}, "sites": [["Y", "2a", 0, 0, 0], ["Ni", "2c", 0, 0.5, 0.25], ["Ru", "2d", 0, 0.5, 0.75], ["Si", "4e", 0, 0, 0.3756]], "relaxed_in": "r²SCAN", "before_relaxation": {"source": "a calculated one, made by putting other elements into a structure from the Materials Project or the Crystallography Open Database and relaxing it with the learned potential PET-OMat", "space_group": "I-4m2", "cell": {"a": 3.969, "c": 10.006}, "sites": [["Y", "2a", 0, 0, 0], ["Ni", "2c", 0, 0.5, 0.25], ["Ru", "2d", 0, 0.5, 0.75], ["Si", "4e", 0, 0, 0.3765]]}}, "notes_on_the_results": {"notes": ["The formation energy is relative to hcp Y (ferromagnetic in r²SCAN, unlike the real metal; the moments lower that metal by about 40 meV per Y atom), ferromagnetic fcc Ni, hcp Ru and diamond Si.", "No lower state came from starting with parallel or opposed spins."]}, "run_times": {"relaxation_and_ground_state": ["r²SCAN single point, 10 runs: from 6 s (5 atoms, 128 k-points, spin-polarised) to 24 s (10 atoms, 200 k-points, spin-polarised, light settings) on 4 vCPUs (AMD EPYC), summing to 1.9 min.", "r²SCAN single point (10 atoms, 288 k-points, spin-polarised, light settings): 13 s on 16 vCPUs (AMD EPYC).", "r²SCAN relaxation (5 atoms, 512 k-points, 6 steps): 13 s on 4 vCPUs (AMD EPYC).", "r²SCAN single point with band energies (5 atoms, 576 k-points, bands at 284 k-points): 18 s on 4 vCPUs (AMD EPYC).", "Together these used 13 vCPU-minutes."]}}